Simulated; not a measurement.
{"formula": "YbNi2H6", "space_group": "P6/mmm", "property": "electric field gradients and quadrupole couplings", "method": {"name": "r²SCAN", "program": "our DFT code", "known_error": "In our tests on 74 crystals, none a known magnet or with a U, 83 quadrupole couplings lay typically 10% from the measured ones, but small ones can be far off, and in four salts with nearly degenerate d orbitals Fe's Mössbauer splittings were mostly 1.6 to 3 times too large."}, "notes": ["The gradients are for atoms at rest. Vzz is the tensor's principal value of largest size. A coupling is the size of eQVzz/h, for the isotope's tabulated quadrupole moment Q (Stone, IAEA, INDC(NDS)-0833, 2021).", "Spin–orbit coupling is left out, which can move the gradients at and beside Yb. In our tests it moved some heavy elements' by next to nothing, and Bi's in Bi₂Se₃ by over half.", "The gradient at Ni is less sure than the known error says. In our repeats of gradients over 0.3 × 10²¹ V/m² that passed our other checks, our DFT code's and VASP's sizes differed by over a quarter at 17 of 48 sites of Ni and 12 of 44 of Ir, against 4% of all others.", "The gradients are those of the magnetic state, whose order, uneven filling of the orbitals or slight distortion can give a site a gradient or an asymmetry that the structure's symmetry forbids. Where it makes a site's atoms differ, the largest is given. An NQR line leaves out the hyperfine field of that order, which would split it.", "Our tests had no ²H.", "The remaining notes are on the crystal's structure and ground state.", "r²SCAN binds trivalent Yb too weakly, by about 0.6 eV for each Yb atom beyond its usual error, and divalent YbCl₂ by 0.4, in our tests against measurement. It also puts Yb's filled 4f levels too high, which narrows the gap of a compound of divalent Yb or closes it."], "caution": "Some of these results are doubtful; see the notes after them.", "values": {"sites": {"Yb": {"Vzz_1e21_V_per_m2": null}, "Ni": {"Vzz_1e21_V_per_m2": 8.09, "asymmetry": 0.02, "isotope": "61Ni", "quadrupole_coupling_size_MHz": 31.7, "highest_NQR_line_MHz": 15.8}, "H": {"Vzz_1e21_V_per_m2": -0.49, "asymmetry": 0.48, "Vzz_axis": "at right angles to c", "isotope": "2H", "quadrupole_coupling_size_MHz": 0.034, "highest_NQR_line_MHz": 0.029}}}, "structure": {"cell": {"a": 4.359, "c": 4.114}, "sites": [["Yb", "1a", 0, 0, 0], ["Ni", "2d", "1/3", "2/3", 0.5], ["H", "6i", 0.5, 0, 0.2545]], "relaxed_in": "r²SCAN", "starting_structure": "a guess, made by putting other elements into another crystal's structure, and relaxing or resizing it with learned potentials"}, "ground_state": {"method": "r²SCAN", "program": "our DFT code", "energy_above_hull_meV_per_atom": 0, "magnetic_order": "antiferromagnetic"}, "notes_on_the_results": {"notes": ["In 10²¹ V/m², Vzz comes out as +2.02 (asymmetry 0.17) at Yb. That isn't given as a value, since the f shell may be partly filled, and this calculation can't be relied on for which of its orbitals are filled.", "At Ni, a coarser mesh of k-points may change the gradient by up to a quarter, or by 0.04 × 10²¹ V/m² where it is small.", "The remaining notes are on the crystal's structure and ground state.", "DFT often gives a metal weak moments that the real one lacks, so this one's may not be real.", "Spin–orbit coupling takes the ground state's density of states at the Fermi level from 0.47 to 0.58 per eV per atom."]}, "run_times": {"this_property": ["Our DFT code, r²SCAN single point with electric field gradients, 2 runs (18 atoms, spin-polarised): 38 s (1,320 k-points) and 40 s (630 k-points) on 16 vCPUs."]}}